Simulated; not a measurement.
{"formula": "ScGa7N8", "space_group": "Cm", "property": "point defect", "of": {"defect": "O on N's site", "site": ["N", "2a", 0.7623, 0, 0.6538]}, "method": {"name": "HSE06 supercell at one k-point, with the atoms relaxed from where r²SCAN left them after a search in PBEsol, and corrected for its size, with r²SCAN's changes of energy in a larger supercell of 128 atoms", "program": "VASP 6.6.1, with our DFT code for the band gap and the permittivities, and pydefect 0.10.1 for the correction", "known_error": "Twenty donors' levels were 0.13 eV from measured ones on average, but the eight deeper than 0.1 eV were 0.3 off and the worst 1.2; those tests had no larger supercell and no relaxation in the hybrid."}, "notes": ["Only the nearest neighbours are listed, so longer bonds may be left out. An element's sites are numbered in the order in which the structure lists them.", "The remaining notes are on the crystal's structure and ground state.", "The gap in r²SCAN is typically 20 to 30% too narrow, by our tests."], "caution": "Some of these results are doubtful; see the notes after them.", "structure": {"cell": {"a": 10.434, "b": 6.445, "c": 7.64, "beta": 133}, "sites": [["Sc", "2a", 0, 0, 0], ["Ga", "2a", 0.0884, 0, 0.6671], ["Ga", "2a", 0.504, 0, 0.0043], ["Ga", "2a", 0.5812, 0, 0.6645], ["Ga", "4b", 0.2518, 0.2526, 0.5012], ["Ga", "4b", 0.338, 0.248, 0.1709], ["N", "2a", 0.1984, 0, 0.9997], ["N", "2a", 0.2771, 0, 0.6679], ["N", "2a", 0.6937, 0, 0.0023], ["N", "2a", 0.7623, 0, 0.6538], ["N", "4b", 0.027, 0.2599, 0.1763], ["N", "4b", 0.4406, 0.2518, 0.5021]], "relaxed_in": "r²SCAN", "starting_structure": "an ordered model of a disordered alloy, made by putting other elements into a structure from the Materials Project or the Crystallography Open Database and relaxing it with the learned potential PET-OMat"}, "values": {"host_band_gap_eV": 3.38, "stable_charges": [1, 0], "transition_levels": [{"charges": "+1/0", "above_valence_band_eV": 3.36, "below_conduction_band_eV": 0.03, "kind": "shallow donor"}]}, "ground_state": {"method": "r²SCAN", "program": "our DFT code", "energy_above_hull_meV_per_atom": 71, "magnetic_order": "none"}, "notes_on_the_results": {"notes": ["Charges from +1 to −1 were calculated, in a supercell of 64 atoms whose images lie 10.0 Å apart. There, at one mean-value k-point, away from Γ, VASP relaxed 39 defect structures with PBEsol, and then, with r²SCAN, the best at each charge that the defect held. A relaxation stops, often at its first step in the second functional, once it is predicted to gain under 4 meV more in the first or 8 meV in the second, and that gain is counted. One that runs out of steps may have up to 50 meV left. The size correction (after Kumagai and Oba) uses a static permittivity of 10.1 to 11.2 by axis. Each of three sites of N had its own search through the charges. The numbers here are for the site N4, on which the defect costs least in r²SCAN, to within 0.05 eV, at a charge of +1. Of the six sites that N has, only three were calculated.", "VASP then relaxed the perfect cell and three of the defect's structures in HSE06, on the same lattice. The perfect cell's atoms moved by up to 0.01 Å, which gained 0.00 eV, and the defect's structures were given the same moves beforehand. The valence-band top is the perfect cell's highest level, moved by r²SCAN's step from its k-point to the true top, and the gap of 3.4 eV is HSE06's by our DFT code.", "With r²SCAN, VASP also relaxed the states that are stable or nearly so in a larger supercell, of 128 atoms whose images lie 12.3 Å apart, and corrected them likewise. That changed their energies by +0.04 eV at +1. HSE06 wasn't run in that cell, and its energies at those charges are given the same changes.", "As the Fermi level rises through the gap, the defect's charge goes from +1 to 0. (+1/0) is shallow: no deeper state of its electron was found, and a hydrogen-like model with a calculated band mass of 0.21 free-electron masses binds it by roughly 0.026 eV. No negative state was found to be stable in the gap (though the crossing (+1/−1) lies only 0.46 eV inside the conduction band).", "Counting from the valence-band top, the study from r²SCAN's energies, in the same gap, has (+1/0) shallow, about 0.026 eV from the conduction-band bottom by a hydrogen-like model.", "At a charge of +1, it has 3 Ga at 2.03 Å and 1 Sc at 2.07 Å, where N had 3 Ga at 1.94 Å and 1 Sc at 2.05 Å.", "In HSE06 some of the charge is in a band at a charge of 0, so that state is left out.", "The defect's own relaxation in HSE06 gained 0.01 eV at +1 and 0.01 eV at −1.", "The levels on the other sites are only for information, and are from r²SCAN's energies in the first supercell, counted from HSE06's valence-band top. On N5 it costs 0.03 eV more in mid-gap, and has (+1/0) shallow, about 0.026 eV from the conduction-band bottom by a hydrogen-like model. On N3 it costs 0.40 eV more in mid-gap, and has (+1/0) shallow, about 0.026 eV from the conduction-band bottom by a hydrogen-like model.", "These further numbers aren't settled. A state at a charge of 0 isn't counted, since some of the charge is in a band. If it is counted, then by HSE06's own states, at +1, 0 and −1, (+1/0) lies 0.56 eV inside the conduction band. The energy of so spread an electron depends on the cell. At its one k-point, the perfect crystal's lowest empty level lies 1.09 eV above the conduction-band bottom, and the electron gains up to 0.17 eV by exchange with itself.", "A shallow level's depth isn't the hybrid's own, since the model takes its mass and permittivity from the study in r²SCAN. HSE06 often makes so wide a gap too narrow, by a few tenths of an eV or, in the widest, by over 2 eV, so levels may lie further from one edge or both than is given, and one just inside the true gap may be missed."]}, "run_times": {"this_property": ["Our DFT code, r²SCAN single point (16 atoms, 45 k-points): 11 s on 4 vCPUs (Intel Xeon 6975P-C).", "Our DFT code, HSE06 single point with band energies (16 atoms, 45 k-points, bands at 5 k-points): 92 s on 16 vCPUs (AMD EPYC).", "Our DFT code, r²SCAN single point with band energies (16 atoms, 100 k-points, bands at 4 k-points): 21 s on 4 vCPUs (AMD EPYC).", "Our DFT code, r²SCAN DFPT Γ-point phonons, permittivity and Born charges with their ground state (16 atoms, 96 k-points, further k-points of its own for the field's response): 2.6 min on 4 vCPUs (AMD EPYC 9R45).", "pydefect, finite-size charge corrections, 44 runs: 2 to 4 s each on 4 vCPUs (AMD EPYC), summing to 97 s.", "Its runs, timed or not, include those on the perfect crystal, and the semilocal search for the defect's structures."]}}